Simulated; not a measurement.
{"formula": "CaSc4Sb5", "space_group": "Immm", "property": "electric field gradients and quadrupole couplings", "method": {"name": "r²SCAN+rVV10", "program": "dft", "known_error": "In our tests on 74 crystals, 83 quadrupole couplings of various elements lay typically 10% from the measured ones, and within 25% four times in five, though small ones can be far off."}, "notes": ["The gradients are for atoms at rest. Vzz is the tensor's principal value of largest size. A coupling is the size of eQVzz/h, for the isotope's tabulated quadrupole moment Q (Stone, IAEA, INDC(NDS)-0833, 2021). A site's number counts its element's sites in the structure's order.", "Spin–orbit coupling is left out, which can move the gradients at and beside Sb. In our tests it moved some heavy elements' by next to nothing, and Bi's in Bi₂Se₃ by over half."], "caution": "Some of these results are doubtful; see the notes after them.", "values": {"sites": {"Ca": {"Vzz_1e21_V_per_m2": -1.5, "asymmetry": 0.04, "isotope": "43Ca", "quadrupole_coupling_size_MHz": 1.48, "highest_NQR_line_MHz": 0.316}, "Sc1": {"Vzz_1e21_V_per_m2": 1.19, "asymmetry": 0.13, "isotope": "45Sc", "quadrupole_coupling_size_MHz": 6.32, "highest_NQR_line_MHz": 1.35}, "Sc2": {"Vzz_1e21_V_per_m2": -0.07, "asymmetry": 0.41, "isotope": "45Sc", "quadrupole_coupling_size_MHz": 0.384, "highest_NQR_line_MHz": 0.081}, "Sb1": {"Vzz_1e21_V_per_m2": -7.32, "asymmetry": 0.04, "Vzz_axis": "along b (towards a neighbouring Ca)", "isotope": "121Sb", "quadrupole_coupling_size_MHz": 96.1, "highest_NQR_line_MHz": 28.8}, "Sb2": {"Vzz_1e21_V_per_m2": 4.02, "asymmetry": 0.96, "Vzz_axis": "along b (towards a neighbouring Sc)", "isotope": "121Sb", "quadrupole_coupling_size_MHz": 52.8, "highest_NQR_line_MHz": 14.1}, "Sb3": {"Vzz_1e21_V_per_m2": -1.02, "asymmetry": 0.48, "Vzz_axis": "along a", "isotope": "121Sb", "quadrupole_coupling_size_MHz": 13.5, "highest_NQR_line_MHz": 3.88}}}, "structure": {"cell": {"a": 4.176, "b": 5.958, "c": 21.157}, "sites": [["Ca", "2a", 0, 0, 0], ["Sc", "4i", 0, 0, 0.2035], ["Sc", "4i", 0, 0, 0.4015], ["Sb", "2d", 0.5, 0, 0.5], ["Sb", "4j", 0.5, 0, 0.1092], ["Sb", "4j", 0.5, 0, 0.3017]], "relaxed_in": "r²SCAN+rVV10", "starting_structure": "a calculated one from the Alexandria database"}, "ground_state": {"method": "r²SCAN+rVV10", "program": "dft", "energy_above_hull_meV_per_atom": 41, "magnetic_order": "none"}, "notes_on_the_results": {"notes": ["At Sb3, a coarser mesh of k-points changes the gradient by 13%.", "By Löwdin's projections, Sb1's p orbital along the axis of Vzz holds 1.39 electrons, and the two across it 1.34 each on average; Sb2's p orbital along the axis of Vzz holds 1.34 electrons, and the two across it 1.36 each on average; Sb3's p orbital along the axis of Vzz holds 1.36 electrons, and the two across it 1.35 each on average. These counts move charge from anions to cations, so they compare only between sites with like neighbours, and to about 0.03 electron. In our tests an imbalance of under 0.2 electron followed the gradient poorly.", "At Ca, Sc1 and Sc2, a coarser mesh of k-points may change the gradient by up to a quarter, or by 0.04 × 10²¹ V/m² where it is small.", "Where the asymmetry is near 1, Vzz's sign and axis say little."]}, "run_times": {"this_property": ["r²SCAN+rVV10 single point with electric field gradients, 2 runs (10 atoms): 15 s (675 k-points) and 28 s (1,620 k-points) on 16 vCPUs (AMD EPYC).", "r²SCAN+rVV10 single point (10 atoms, 336 k-points): 12 s on 16 vCPUs (AMD EPYC).", "Together these used 15 vCPU-minutes."]}}